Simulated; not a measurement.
{"formula": "LaIr2Si2N", "space_group": "I4/mmm", "property": "orbital make-up of the electronic states", "method": {"name": "r²SCAN, with Löwdin's projections of the states", "program": "our DFT code", "known_error": "In our tests on 61 crystals, our DFT code and VASP agreed within 0.05 eV on a centre and 1 point on a share nine times in ten, but another choice of orbitals often changes a share by 10 to 60% of itself, and typically moves a centre by 0.1 eV, or by 0.3 for an early metal's d and 0.7 for a metal's p."}, "notes": ["Our DFT code projects the states on free atoms' orbitals, made orthogonal by Löwdin's method, and our own script averages over energy, so counts and shares are approximate.", "A shell's centre is the mean energy of the middle 80% of its filled states, over all its element's atoms, and its marks are the means around their 10% and 90% points. Its count includes its share of the bonds, so a formally empty shell has one too.", "What a shell has below the lowest energy that is counted, as in the 2s bands of N, O and F, is left out, so its count can be short.", "Energies are from the Fermi level, and states are counted down to −12 eV. A shell may have gaps between its marks, so its centre is a mean and needn't be a level. Weight in a distant band can pull a mark far out, and the centre too.", "Densities of states are of both spins, and are converged to about 5%, except beside narrow peaks and in dips. Those at the Fermi level are averaged over about 0.1 eV, so beside a steep edge they take in its tail.", "The rest of the states lies in shells that aren't named, such as most elements' outer s, or in no orbital, as between the atoms. Most metals' empty p shells aren't projected on, so their neighbours' counts and shares take in part of that weight.", "The d shell of La is wide enough to take in part of the neighbours' states, so its weight in the filled states and at the Fermi level can be too high.", "The f shell of La is empty in the free atom, so its count is mixed in from other states, and its weight in the filled states and at the Fermi level depends much on the projection.", "These states are calculated without spin–orbit coupling, which would split Ir 5d."], "values": {"filled_shells": {"La 5d": {"electrons_per_atom": 1.8, "centre_eV": -3.16, "lower_mark_eV": -7.4, "upper_mark_eV": -0.4}, "La 4f": {"electrons_per_atom": 0.2, "centre_eV": -2.23, "lower_mark_eV": -5.7, "upper_mark_eV": -0.2}, "Ir 5d": {"electrons_per_atom": 8.1, "centre_eV": -3.66, "lower_mark_eV": -6.4, "upper_mark_eV": -1.6}, "Si 3p": {"electrons_per_atom": 2.3, "centre_eV": -5.16, "lower_mark_eV": -7.8, "upper_mark_eV": -1.7}, "N 2p": {"electrons_per_atom": 4.4, "centre_eV": -5.27, "lower_mark_eV": -9.8, "upper_mark_eV": -2.6}}, "states_at_the_fermi_level_per_eV_per_atom": 0.32, "mean_states_per_eV_per_atom_in_ranges_from_the_fermi_level": {"−1.5 to 0 eV": 0.28, "−0.3 to 0 eV": 0.31, "0 to 0.3 eV": 0.31, "0 to 1.5 eV": 0.32}, "shares_at_the_fermi_level_percent": {"La 5d": 30, "Ir 5d": 27, "Si 3p": 16, "La 4f": 8, "N 2p": 5, "the rest": 14}, "states_at_the_fermi_level_per_eV_per_atom_of_its_element": {"La 5d": 0.57, "La 4f": 0.16, "Ir 5d": 0.25, "Si 3p": 0.16, "N 2p": 0.096}}, "structure": {"cell": {"a": 4.056, "c": 11.672}, "sites": [["La", "2a", 0, 0, 0], ["Ir", "4d", 0, 0.5, 0.25], ["Si", "4e", 0, 0, 0.3529], ["N", "2b", 0, 0, 0.5]], "relaxed_in": "r²SCAN", "starting_structure": "a calculated one, made by putting other elements into a structure from the Materials Project or the Crystallography Open Database and relaxing it with the learned potential PET-OMat"}, "ground_state": {"method": "r²SCAN", "program": "our DFT code", "energy_above_hull_meV_per_atom": 0, "magnetic_order": "none"}, "notes_on_the_results": {"notes": ["Within 1.5 eV of the Fermi level the density of states, per eV and atom and averaged over about 0.1 eV, is highest (0.65) at the upper end of that range. Within 1.5 eV of the Fermi level it is lowest (0.13) at −1.00 eV."]}, "run_times": {"this_property": ["Our DFT code, r²SCAN single point with density of states (6 atoms, 9×9×9 k-mesh, 17×17×17 k-mesh for the density of states): 9 s on 16 vCPUs (AMD EPYC)."]}}